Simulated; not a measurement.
{"series": "Single impacts of Xe at 25 eV on amorphous SiO₂ with 1.4 free OH per nm², along the normal", "what_changes": "the aim", "about": "These values are gathered from the members' own records, and the series may have further members that aren't given here. A pair of members is compared in the methods that have both. The methods disagree on it if two put it in opposite orders, each by more than any stated margin, and it's otherwise too close to tell if one is within that margin. Signs are counted likewise. A percentage is null where the mean size is within the margin. Agreement between methods doesn't show that they're right.", "quantities": [{"quantity": "the projectile's greatest depth beneath the host's highest atom, in Å", "methods_and_checks": ["Each value is from one trajectory of a neutral atom into a slab at rest, by Born–Oppenheimer dynamics in VASP in the functional that is named. It hasn't been checked against measurements."], "members": [{"member": "a point 0.1 Å from the highest Si atom", "note": "Its own record lists a doubt.", "r²SCAN": 0.27}, {"member": "point 1 of an evenly scattered sequence", "note": "Its own record lists a doubt.", "r²SCAN": 3.38}]}, {"quantity": "the greatest kinetic energy of any of the slab's atoms, in eV", "methods_and_checks": ["Each value is from one trajectory of a neutral atom into a slab at rest, by Born–Oppenheimer dynamics in VASP in the functional that is named. It hasn't been checked against measurements."], "members": [{"member": "a point 0.1 Å from the highest Si atom", "note": "Its own record lists a doubt.", "r²SCAN": 3.97}, {"member": "point 1 of an evenly scattered sequence", "note": "Its own record lists a doubt.", "r²SCAN": 3.89}]}, {"quantity": "the potential energy at the step with the greatest force on the projectile, in eV", "methods_and_checks": ["Single points in VASP on structures from one r²SCAN trajectory for each member, counted from the slab at rest and the projectile far away. All the methods share those structures, and what an impact leaves is partly chance, so their agreement doesn't make a jump between members a trend. No such energy has been checked against a measurement."], "members": [{"member": "a point 0.1 Å from the highest Si atom", "note": "Its own record lists a doubt.", "r²SCAN": 10.09, "r²SCAN+rVV10": 9.89, "PBEsol": 9.44, "RPBE": 10.61}, {"member": "point 1 of an evenly scattered sequence", "note": "Its own record lists a doubt.", "r²SCAN": 5.08, "r²SCAN+rVV10": 4.92, "PBEsol": 4.68, "RPBE": 5.61}], "agreement": {"margin": 0.2, "all methods": {"on_each_member's_sign": {"agree": 2, "disagree": 0}, "on_each_pair's_order": {"agree": 1, "disagree": 0}}, "r²SCAN+rVV10 against r²SCAN": {"on_each_member's_sign": {"agree": 2, "disagree": 0}, "on_each_pair's_order": {"agree": 1, "disagree": 0}, "mean_difference": -0.18, "mean_absolute_difference_as_percent_of_the_mean_size": 2.4, "mean_absolute_difference_in_changes_between_members_as_percent_of_their_mean_size": 0.8}, "PBEsol against r²SCAN": {"on_each_member's_sign": {"agree": 2, "disagree": 0}, "on_each_pair's_order": {"agree": 1, "disagree": 0}, "mean_difference": -0.525, "mean_absolute_difference_as_percent_of_the_mean_size": 6.9, "mean_absolute_difference_in_changes_between_members_as_percent_of_their_mean_size": 5.0}, "RPBE against r²SCAN": {"on_each_member's_sign": {"agree": 2, "disagree": 0}, "on_each_pair's_order": {"agree": 1, "disagree": 0}, "mean_difference": 0.525, "mean_absolute_difference_as_percent_of_the_mean_size": 6.9, "mean_absolute_difference_in_changes_between_members_as_percent_of_their_mean_size": 0.2}}}, {"quantity": "the lasting energy of the relaxed slab and of all that left it, in eV", "methods_and_checks": ["Single points in VASP on structures from one r²SCAN trajectory for each member, counted from the slab at rest and the projectile far away. All the methods share those structures, and what an impact leaves is partly chance, so their agreement doesn't make a jump between members a trend. No such energy has been checked against a measurement. The periodic cells are small, which can change what leaves and the damage. Such cells were tested against much larger ones with Ar, on a learned potential. Where either cell lost an atom off its top, both lost as many in about 70%. The counts of broken bonds differed by 28% of their mean. Bonds are judged by distance."], "members": [{"member": "a point 0.1 Å from the highest Si atom", "note": "Its own record lists a doubt.", "r²SCAN": -0.04, "r²SCAN+rVV10": -0.06, "PBEsol": 0.01, "RPBE": 0.09}, {"member": "point 1 of an evenly scattered sequence", "note": "Its own record lists a doubt.", "r²SCAN": -0.03, "r²SCAN+rVV10": -0.21, "PBEsol": 0.08, "RPBE": 0.33}], "agreement": {"margin": 0.3, "all methods": {"on_each_member's_sign": {"agree": 0, "disagree": 0, "too_close_to_tell": 2}, "on_each_pair's_order": {"agree": 0, "disagree": 0, "too_close_to_tell": 1}}, "r²SCAN+rVV10 against r²SCAN": {"on_each_member's_sign": {"agree": 0, "disagree": 0, "too_close_to_tell": 2}, "on_each_pair's_order": {"agree": 0, "disagree": 0, "too_close_to_tell": 1}, "mean_difference": -0.1, "mean_absolute_difference_as_percent_of_the_mean_size": null, "mean_absolute_difference_in_changes_between_members_as_percent_of_their_mean_size": null}, "PBEsol against r²SCAN": {"on_each_member's_sign": {"agree": 0, "disagree": 0, "too_close_to_tell": 2}, "on_each_pair's_order": {"agree": 0, "disagree": 0, "too_close_to_tell": 1}, "mean_difference": 0.08, "mean_absolute_difference_as_percent_of_the_mean_size": null, "mean_absolute_difference_in_changes_between_members_as_percent_of_their_mean_size": null}, "RPBE against r²SCAN": {"on_each_member's_sign": {"agree": 0, "disagree": 0, "too_close_to_tell": 2}, "on_each_pair's_order": {"agree": 0, "disagree": 0, "too_close_to_tell": 1}, "mean_difference": 0.245, "mean_absolute_difference_as_percent_of_the_mean_size": null, "mean_absolute_difference_in_changes_between_members_as_percent_of_their_mean_size": null}}}]}